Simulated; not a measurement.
{"formula": "YbCuSb", "space_group": "P6_3/mmc", "property": "Seebeck coefficient against doping and temperature", "of": {"carriers": "electrons"}, "method": {"name": "Boltzmann equation at a constant relaxation time, on r²SCAN's bands with spin–orbit coupling", "program": "The DFT code and BoltzTraP2 26.3.1", "known_error": "In our tests on six undoped semimetals at 300 K, it had the wrong sign in four, and missed the measured coefficients by 9 to 177 μV/K. In later tests with the DFT code on ScAs and WSi₂, whose bands overlap by over 1 eV, it had the right signs, and missed their small coefficients by up to 7 μV/K. Our only test on a doped crystal whose bands overlap by over 0.1 eV in r²SCAN was Cu₃SbSe₄, which is really a semiconductor, and there it missed measured coefficients by up to 340 μV/K."}, "notes": ["BoltzTraP2 interpolated the bands from 727 k-points that symmetry leaves distinct, and misses further points near the edges by about 2 meV.", "Each mass is that of one parabolic band with as many electrons and the same conductivity or Seebeck coefficient. Those are of the electrons alone, and count the undoped crystal's own among them.", "The values without an axis are for grains of all orientations side by side.", "While one sign of carrier conducts, the coefficient depends on how the relaxation time changes with energy, and not on its length. The second set of values has scattering in proportion to the density of states, which in doped crystals missed measurements by more, nearly always falling short, and sometimes had the wrong sign. Among undoped semimetals it had the measured sign in CoSi, NbP, NbAs, TaAs and ScAs, but on r²SCAN's bands not in Fe₂VAl.", "Doping only moves the Fermi level in the static crystal's bands, which is crude at 10²¹ per cm³. Phonon drag and polarons are left out, and whether the crystal can be so doped or so heated isn't calculated.", "The remaining notes are on the crystal's structure and ground state.", "r²SCAN binds trivalent Yb too weakly, by about 0.6 eV for each Yb atom beyond its usual error, and divalent YbCl₂ by 0.4, in our tests against measurement."], "caution": "Some of these results are doubtful; see the notes after them.", "values": {"net_doping_per_cm3": [1e+18, 1e+19, 1e+20, 1e+21], "seebeck_coefficient_microvolt_per_K": {"300 K": [-53, -52, -52, -42], "600 K": [-71, -71, -70, -65], "900 K": [-80, -80, -79, -76]}, "seebeck_coefficient_with_scattering_by_density_of_states_microvolt_per_K": {"300 K": [-68, -68, -66, -44], "600 K": [-61, -61, -60, -51], "900 K": [-60, -60, -60, -56]}, "seebeck_coefficient_by_axis_microvolt_per_K": {"a": {"300 K": [-56, -56, -55, -42], "600 K": [-67, -67, -67, -60], "900 K": [-71, -71, -70, -66]}, "c": {"300 K": [-13, -13, -14, -35], "600 K": [-104, -104, -105, -110], "900 K": [-142, -142, -141, -138]}}, "conductivity_over_relaxation_time_1e18_per_ohm_m_s": {"300 K": [75, 75, 76, 96], "600 K": [110, 110, 110, 120], "900 K": [140, 140, 150, 160]}, "conductivity_over_relaxation_time_by_axis_1e18_per_ohm_m_s": {"a": {"300 K": [100, 100, 110, 130], "600 K": [150, 150, 150, 170], "900 K": [190, 190, 190, 200]}, "c": {"300 K": [18, 18, 18, 19], "600 K": [29, 29, 29, 34], "900 K": [56, 56, 56, 63]}}, "undoped_seebeck_coefficient_microvolt_per_K": {"300 K": -53, "600 K": -71, "900 K": -80}, "undoped_seebeck_coefficient_with_scattering_by_density_of_states_microvolt_per_K": {"300 K": -68, "600 K": -61, "900 K": -60}, "undoped_seebeck_coefficient_by_axis_microvolt_per_K": {"a": {"300 K": -56, "600 K": -67, "900 K": -71}, "c": {"300 K": -13, "600 K": -104, "900 K": -142}}, "undoped_conductivity_over_relaxation_time_1e18_per_ohm_m_s": {"300 K": 75, "600 K": 110, "900 K": 140}, "undoped_conductivity_over_relaxation_time_by_axis_1e18_per_ohm_m_s": {"a": {"300 K": 100, "600 K": 150, "900 K": 190}, "c": {"300 K": 18, "600 K": 29, "900 K": 56}}, "undoped_carriers_of_each_sign_per_cm3": {"300 K": 1.1e+21, "600 K": 2e+21, "900 K": 3.3e+21}, "fermi_level_above_the_conduction_band_bottom_eV": {"300 K": [0.11, 0.11, 0.11, 0.15], "600 K": [0.17, 0.17, 0.18, 0.2], "900 K": [0.23, 0.23, 0.24, 0.25]}, "conductivity_mass_in_electron_masses": {"300 K": [0.5, 0.5, 0.5, 0.53], "600 K": [0.6, 0.6, 0.6, 0.62], "900 K": [0.69, 0.69, 0.69, 0.71]}, "seebeck_mass_in_electron_masses": {"300 K": [2.4, 2.4, 2.4, 2.3], "600 K": [2.3, 2.3, 2.3, 2.3], "900 K": [2.3, 2.3, 2.3, 2.3]}, "highest_power_factor_over_relaxation_time_1e10_W_per_m_K2_s": {"300 K": 21, "600 K": 55, "900 K": 92}, "doping_at_that_power_factor_per_cm3": {"300 K": 1e+17, "600 K": 1e+17, "900 K": 1e+17}, "seebeck_coefficient_at_that_power_factor_microvolt_per_K": {"300 K": -53, "600 K": -71, "900 K": -80}, "overlap_of_these_bands_eV": 0.55}, "structure": {"cell": {"a": 4.425, "c": 7.894}, "sites": [["Yb", "2a", 0, 0, 0], ["Cu", "2c", "1/3", "2/3", 0.25], ["Sb", "2d", "1/3", "2/3", 0.75]], "relaxed_in": "r²SCAN", "starting_structure": "a calculated one from the Materials Project"}, "ground_state": {"method": "r²SCAN", "program": "dft", "energy_above_hull_meV_per_atom": 0, "magnetic_order": "none"}, "notes_on_the_results": {"notes": ["The undoped crystal's own electrons and holes change the coefficient by 10 μV/K or more up to 10²¹ per cm³ at 300 K, up to 10²¹ at 600 K and up to 10²¹ at 900 K, and the second set's often at heavier doping and lower temperature too. Those values hang on the overlap, and on giving electrons and holes the same relaxation time. r²SCAN can close a real gap.", "The bands have an overlap of 0.55 eV, against an overlap of 0.69 eV without spin–orbit coupling. A narrow gap or an overlap can change much with the method, and these results with it. r²SCAN puts empty f bands too low and filled ones too high, so these results would be unreliable if the narrow f bands of Yb lay near a band edge, which this calculation doesn't tell.", "Within 0.3 eV of their bottom, the conduction bands have minima at M (3 valleys). Valleys with a barrier of under 15 meV between them count as one.", "If the real crystal has a gap, even HSE06 may leave it too narrow or closed, since the structure was relaxed without one, which can move the bonds that set it.", "The undoped values hang on the overlap, and the coefficient above all on the assumption that electrons and holes have the same relaxation time.", "The highest power factor is sought among the dopings of 10¹⁷ to 10²¹ per cm³ that give the coefficient the carriers' own sign, and leave the Fermi level within 0.5 eV of the overlap. At 300, 600 and 900 K it is still rising at one of those limits. At 300, 600 and 900 K its coefficient is under 100 μV/K in size, so the carriers' own conduction of heat would leave a poor thermoelectric.", "The remaining notes are on the crystal's structure and ground state.", "The crystal's relaxation began in space group P6_3mc with 6 atoms in the primitive cell, and ended within 0.03 Å of the higher symmetry of space group P6_3/mmc.", "r²SCAN puts ytterbium's filled 4f states too high, which often closes a gap. In that functional the crystal's electrons nearly fill whole bands, so the real one may well be a semiconductor.", "Spin–orbit coupling takes the ground state's density of states at the Fermi level from 0.25 to 1.56 per eV per atom. So large a change may come from a sharp peak, and is then unreliable."]}, "run_times": {"this_property": ["r²SCAN+SOC single point with band energies, 4 runs (6 atoms, 600 k-points): from 16 s (bands at 36 k-points) to 66 s (bands at 255 k-points) on 16 vCPUs (AMD EPYC), summing to 2.9 min.", "BoltzTraP2, band interpolation and Boltzmann transport (6 atoms, 17 bands, 727 irreducible k-points): 46 s on 4 vCPUs (AMD EPYC).", "BoltzTraP2, band interpolation and search for valleys (6 atoms, 17 bands, 727 irreducible k-points): 32 s on 4 vCPUs (AMD EPYC).", "Together these used 52 vCPU-minutes."]}}